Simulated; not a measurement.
{"formula": "YOF", "space_group": "Pbca", "property": "orbital make-up of the electronic states", "method": {"name": "r²SCAN, with Löwdin's projections of the states", "program": "our DFT code", "known_error": "In our tests on 61 crystals, our DFT code and VASP agreed within 0.05 eV on a centre and 1 point on a share nine times in ten, but another choice of orbitals often changes a share by 10 to 60% of itself, and typically moves a centre by 0.1 eV, or by 0.3 for an early metal's d and 0.7 for a metal's p."}, "notes": ["Our DFT code projects the states on free atoms' orbitals, made orthogonal by Löwdin's method, and our own script averages over energy, so counts and shares are approximate.", "A shell's centre is the mean energy of the middle 80% of its filled states, over all its element's atoms, and its marks are the means around their 10% and 90% points. Its count includes its share of the bonds, so a formally empty shell has one too.", "What a shell has below the lowest energy that is counted, as in the 2s bands of N, O and F, is left out, so its count can be short.", "Energies are from the valence-band top, and states are counted down to −12 eV. A shell may have gaps between its marks, so its centre is a mean and needn't be a level. Weight in a distant band can pull a mark far out, and the centre too.", "The shares of the highest filled and the lowest empty state are means over any states that are degenerate with them. Those within 0.3 eV can differ, since a flatter band nearby can outweigh that state.", "The rest of the states lies in shells that aren't named, such as most elements' outer s, or in no orbital, as between the atoms. Most metals' empty p shells aren't projected on, so their neighbours' counts and shares take in part of that weight.", "The d shell of Y is wide enough to take in part of the neighbours' states, so its weight in the filled states can be too high.", "The remaining notes are on the crystal's structure and ground state.", "The gap in r²SCAN is typically 20 to 30% too narrow, by our tests."], "values": {"filled_shells": {"Y 4d": {"electrons_per_atom": 1.1, "centre_eV": -2.8, "lower_mark_eV": -5.2, "upper_mark_eV": -1.0}, "O 2p": {"electrons_per_atom": 4.9, "centre_eV": -1.38, "lower_mark_eV": -2.6, "upper_mark_eV": -0.5}, "F 2p": {"electrons_per_atom": 5.6, "centre_eV": -4.46, "lower_mark_eV": -5.3, "upper_mark_eV": -3.1}}, "shares_within_0.3_eV_of_the_valence_band_top_percent": {"O 2p": 91, "Y 4d": 6, "F 2p": 1, "the rest": 2}, "shares_within_0.3_eV_of_the_conduction_band_bottom_percent": {"Y 4d": 79, "O 2p": 11, "F 2p": 4, "the rest": 6}, "shares_of_the_highest_filled_state_percent": {"O 2p": 93, "Y 4d": 4, "F 2p": 1, "the rest": 2}, "shares_of_the_lowest_empty_state_percent": {"Y 4d": 76, "O 2p": 13, "F 2p": 6, "the rest": 5}}, "structure": {"cell": {"a": 5.427, "b": 10.813, "c": 10.738}, "sites": [["Y", "8c", 0.2115, 0.0139, 0.1257], ["Y", "8c", 0.2407, 0.2367, 0.3758], ["O", "8c", 0.0078, 0.6321, 0.5048], ["O", "8c", 0.019, 0.625, 0.2419], ["F", "8c", 0.0084, 0.6161, 0.9922], ["F", "8c", 0.0118, 0.1253, 0.742]], "relaxed_in": "r²SCAN", "starting_structure": "a calculated one from the Open Quantum Materials Database"}, "ground_state": {"method": "r²SCAN", "program": "our DFT code", "energy_above_hull_meV_per_atom": 23, "magnetic_order": "none"}, "notes_on_the_results": {"notes": ["The remaining notes are on the crystal's structure and ground state.", "The crystal lies 23 meV per atom above another structure of this formula, a measured one (COD 2106385) in space group R-3m."]}, "run_times": {"this_property": ["Our DFT code, r²SCAN single point with density of states (48 atoms, 45 k-points, 300-point k-mesh for the density of states): 1.9 min on 16 vCPUs (AMD EPYC)."]}}